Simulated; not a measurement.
{"formula": "BaSe", "space_group": "Pm-3m", "property": "Raman spectrum", "method": {"name": "harmonic modes at Γ, from force constants by displacements in r²SCAN+rVV10, and Born charges by perturbation theory in r²SCAN", "program": "Our DFT code, with our own scripts for the modes and their symmetries", "known_error": "In our tests on 40 insulators, half of 110 measured Raman lines were met within 1.4%, and nine in ten within 7%."}, "notes": ["The remaining notes are on the crystal's structure and ground state.", "A real form can lie above another if it is made at high pressure or temperature. DFT can also misrank two forms, as r²SCAN puts rutile above anatase, and hcp Co above bcc.", "The gap in r²SCAN+rVV10 is typically 20 to 30% too narrow, by our tests."], "structure": {"cell": {"a": 3.953}, "sites": [["Ba", "1a", 0, 0, 0], ["Se", "1b", 0.5, 0.5, 0.5]], "relaxed_in": "r²SCAN+rVV10", "starting_structure": "a calculated one from the Materials Project"}, "values": {"lines_allowed_by_symmetry": 0, "strongest_line_cm-1": null, "strongest_line_percent_of_area": null, "strongest_line_efficiency_1e-9_per_cm_per_sr": 0, "total_efficiency_1e-9_per_cm_per_sr": 0, "lines": [], "optical_modes_by_where_symmetry_allows_them": {"infrared": "T1u"}, "mean_electronic_permittivity": 6.16}, "measured": ["Measured on BaSe (rock-salt, Fm-3m): electronic permittivity 4.9.", "Measured on BaSe (rock-salt, Fm-3m): electronic permittivity 4.97."], "ground_state": {"method": "r²SCAN+rVV10", "program": "our DFT code", "energy_above_hull_meV_per_atom": 154, "magnetic_order": "none"}, "repeats": [{"of": "the Raman spectrum", "report": ["Where the record gives no value, any figure that this repeat has for it isn't a value either.", "The force constants were calculated again, by displacements in VASP with r²SCAN+rVV10, on the first calculation's structure, with no atom relaxed again. The highest mode lies at 87 cm⁻¹. There is no Raman line."]}], "notes_on_the_results": {"notes": ["There is no first-order Raman line. Weaker scattering by pairs of phonons isn't calculated.", "A separate calculation of its harmonic spectrum, by frozen waves, found no imaginary mode at its own wavevectors.", "The remaining notes are on the crystal's structure and ground state.", "The crystal lies 154 meV per atom above another structure of this formula, a measured one (COD 9008601) in space group Fm-3m."]}, "run_times": {"this_property": ["Our DFT code, r²SCAN+rVV10 finite-difference Γ-point phonons with their ground state (2 atoms, 256 k-points): 12 s on 4 vCPUs (AMD EPYC).", "Our DFT code, r²SCAN DFPT permittivity and Born charges with their ground state (2 atoms, 256 k-points, further k-points of its own for the field's response): 13 s on 4 vCPUs (AMD EPYC).", "Together these used 1.7 vCPU-minutes."]}}